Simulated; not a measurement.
{"formula": "Ca2Ni4RuGe3", "space_group": "P-4m2", "property": "orbital make-up of the electronic states", "method": {"name": "r²SCAN, with Löwdin's projections of the states", "program": "our DFT code", "known_error": "In our tests on 61 crystals, our DFT code and VASP agreed within 0.05 eV on a centre and 1 point on a share nine times in ten, but another choice of orbitals often changes a share by 10 to 60% of itself, and typically moves a centre by 0.1 eV, or by 0.3 for an early metal's d and 0.7 for a metal's p."}, "notes": ["Our DFT code projects the states on free atoms' orbitals, made orthogonal by Löwdin's method, and our own script averages over energy, so counts and shares are approximate.", "A shell's centre is the mean energy of the middle 80% of its filled states, over all its element's atoms, and its marks are the means around their 10% and 90% points. Its count includes its share of the bonds, so a formally empty shell has one too.", "Energies are from the Fermi level, and states are counted down to −12 eV, or −17 for Ge 4s and Ge 4p. A shell may have gaps between its marks, so its centre is a mean and needn't be a level. Weight in a distant band can pull a mark far out, and the centre too.", "Densities of states are of both spins, and are converged to about 5%, except beside narrow peaks and in dips. Those at the Fermi level are averaged over about 0.1 eV, so beside a steep edge they take in its tail.", "The rest of the states lies in shells that aren't named, such as most elements' outer s, or in no orbital, as between the atoms. Most metals' empty p shells aren't projected on, so their neighbours' counts and shares take in part of that weight.", "The empty d shell of Ca is projected on for the shares, and not for the counts.", "The d shell of Ca is wide enough to take in part of the neighbours' states, so its weight at the Fermi level can be too high.", "The remaining notes are on the crystal's structure and ground state.", "r²SCAN can give a metal moments that are too large, or that the real one lacks, and can choose the wrong order."], "caution": "The crystal's structure or ground state is in some doubt; see the notes after the results.", "values": {"filled_shells": {"Ni 3d": {"electrons_per_atom": 8.9, "centre_eV": -2.22, "lower_mark_eV": -3.6, "upper_mark_eV": -1.0}, "Ru 4d": {"electrons_per_atom": 7.5, "centre_eV": -2.64, "lower_mark_eV": -4.6, "upper_mark_eV": -0.6}, "Ge 4s": {"electrons_per_atom": 1.6, "centre_eV": -9.23, "lower_mark_eV": -10.4, "upper_mark_eV": -4.9}, "Ge 4p": {"electrons_per_atom": 3.4, "centre_eV": -3.42, "lower_mark_eV": -5.2, "upper_mark_eV": -0.8}}, "states_at_the_fermi_level_per_eV_per_atom": 0.58, "mean_states_per_eV_per_atom_in_ranges_from_the_fermi_level": {"−1.5 to 0 eV": 0.82, "−0.3 to 0 eV": 0.65, "0 to 0.3 eV": 0.67, "0 to 1.5 eV": 0.55}, "shares_at_the_fermi_level_percent": {"Ni 3d": 42, "Ge 4p": 23, "Ru 4d": 15, "Ca 3d": 10, "Ge 4s": 2, "the rest": 7}, "states_at_the_fermi_level_per_eV_per_atom_of_its_element": {"Ca 3d": 0.29, "Ni 3d": 0.61, "Ru 4d": 0.89, "Ge 4s": 0.034, "Ge 4p": 0.45}}, "structure": {"cell": {"a": 4.011, "c": 9.92}, "sites": [["Ca", "2g", 0, 0.5, 0.2481], ["Ni", "1a", 0, 0, 0], ["Ni", "1b", 0.5, 0.5, 0], ["Ni", "2g", 0, 0.5, 0.6335], ["Ru", "1c", 0.5, 0.5, 0.5], ["Ge", "1d", 0, 0, 0.5], ["Ge", "2g", 0, 0.5, 0.8727]], "relaxed_in": "r²SCAN", "starting_structure": "a calculated one from the Alexandria database"}, "ground_state": {"method": "r²SCAN", "program": "our DFT code", "energy_above_hull_meV_per_atom": 74, "magnetic_order": "antiferromagnetic"}, "notes_on_the_results": {"notes": ["Within 1.5 eV of the Fermi level the density of states, per eV and atom and averaged over about 0.1 eV, is highest (1.64) at the lower end of that range. Within 1.5 eV of the Fermi level it is lowest (0.39) at +1.15 eV.", "The remaining notes are on the crystal's structure and ground state.", "The ground state leaves out spin–orbit coupling, which is strong on Ru, and can change or remove the moments, and with them the order and any gap."]}, "run_times": {"this_property": ["Our DFT code, r²SCAN single point with density of states, 2 runs (20 atoms, 243 k-points, 1,024-point k-mesh for the density of states, spin-polarised): 90 s to 3.6 min each on 16 vCPUs.", "Of these, the runs added for the analysis of the shells (methods run: r²SCAN) used 24 vCPU-minutes.", "Of these, the runs added for the analysis of the Fermi level (methods run: r²SCAN) used 58 vCPU-minutes.", "A calculation may also rest on runs that weren't added for it."]}}